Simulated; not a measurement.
{"formula": "ZrRhSb", "space_group": "F-43m", "property": "second-order optical susceptibility", "method": {"name": "r²SCAN perturbation theory to third order, for the electrons at low frequency with the ions held", "program": "The DFT code, with our own scripts for the figures over directions", "known_error": "In our tests on CdTe, ZnGeP₂, GaAs and ZnO, whose gaps in r²SCAN are under 1.5 eV, the largest entries were 1.2, 1.2, 1.35 and 3.2 times those measured with infrared light (ZnO's by Zu et al., arXiv:2304.14532), and a smaller entry was far rougher."}, "notes": ["The response has local fields but no excitons, and keeps r²SCAN's own gap, which is about 1.3 eV on its k-mesh, though a mesh can miss the band edges.", "d is half of χ⁽²⁾, in Voigt's notation with x, y and z along a, b and c. Symmetry, and Kleinman's at low frequency, gives the entries that aren't listed, and all change sign in the inverted crystal.", "A powder's d is Kurtz and Perry's root mean square over orientations, which ignores phase matching. The largest d is a size, without its sign.", "A direction in square brackets is a lattice vector's.", "The values leave out spin–orbit coupling.", "The remaining notes are on the crystal's structure and ground state.", "The gap in r²SCAN is typically 20 to 30% too narrow, by our tests."], "structure": {"cell": {"a": 6.296}, "sites": [["Zr", "4a", 0, 0, 0], ["Rh", "4c", 0.25, 0.25, 0.25], ["Sb", "4b", 0.5, 0.5, 0.5]], "relaxed_in": "r²SCAN", "starting_structure": "a calculated one from the Materials Project"}, "values": {"powder_d_pm_per_V": 27.6, "largest_d_with_pump_and_harmonic_polarised_alike_pm_per_V": 37.7, "light_polarised_for_that_d": "along [111]", "d_pm_per_V": {"d14": -32.6}, "refractive_index": 3.883, "miller_ratio_pm_per_V": 0.01}, "ground_state": {"method": "r²SCAN", "program": "dft", "energy_above_hull_meV_per_atom": 0, "magnetic_order": "none"}, "notes_on_the_results": {"notes": ["Miller's ratio is the powder's d over the cube of the mean linear susceptibility. The run bounds its own numerical error at 0.14 pm/V in an entry of d."]}, "run_times": {"this_property": ["r²SCAN DFPT Raman tensors and χ⁽²⁾ with their ground state (3 atoms, 5×5×5 k-mesh, 7×7×7 k-mesh for the density and further k-points of its own for the field's response): 26 s on 16 vCPUs (AMD EPYC)."]}}